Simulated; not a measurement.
{"formula": "SrMg2N2", "space_group": "P-3m1", "property": "point defect", "of": {"defect": "Al on Mg's site"}, "method": {"name": "HSE06 supercell at one k-point, with the atoms held where r²SCAN left them after a search in PBEsol, and corrected for its size", "program": "VASP 6.6.1, with our DFT code for the band gap and the permittivities, and pydefect 0.10.1 for the correction", "known_error": "Twenty donors' levels were 0.13 eV from measured ones on average, but the eight deeper than 0.1 eV were 0.3 off and the worst 1.2."}, "notes": ["Charges from +1 to −1 were calculated, in a supercell of 60 atoms whose images lie 9.6 Å apart. There, at one mean-value k-point, away from Γ, VASP relaxed eight defect structures with PBEsol, and then, with r²SCAN, the best at each charge that the defect held. A relaxation stops, often at its first step in the second functional, once it is predicted to gain under 4 meV more in the first or 8 meV in the second, and that gain is counted. One that runs out of steps may have up to 50 meV left. The size correction (after Kumagai and Oba) uses a static permittivity of 14.4 to 19.1 by axis.", "Only the nearest neighbours are listed, so longer bonds may be left out.", "The remaining notes are on the crystal's structure and ground state.", "The gap in r²SCAN is typically 20 to 30% too narrow, by our tests."], "caution": "Some of these results are doubtful; see the notes after them.", "structure": {"cell": {"a": 3.612, "c": 6.346}, "sites": [["Sr", "1a", 0, 0, 0], ["Mg", "2d", "1/3", "2/3", 0.3694], ["N", "2d", "1/3", "2/3", 0.7195]], "relaxed_in": "r²SCAN", "starting_structure": "a calculated one from the Materials Project"}, "values": {"host_band_gap_eV": 2.91, "stable_charges": [1, 0], "transition_levels": [{"charges": "+1/0", "above_valence_band_eV": 2.9, "below_conduction_band_eV": 0.01, "kind": "shallow donor"}]}, "ground_state": {"method": "r²SCAN", "program": "our DFT code", "energy_above_hull_meV_per_atom": 0, "magnetic_order": "none"}, "notes_on_the_results": {"notes": ["VASP then ran HSE06 on two of the defect's structures and on the perfect cell, with the atoms held. Those are the states that were stable in r²SCAN or might become so, and the hybrid hasn't tested any other charge. The valence-band top is the perfect cell's highest level, moved by r²SCAN's step from its k-point to the true top, and the gap of 2.9 eV is HSE06's by our DFT code.", "As the Fermi level rises through the gap, the defect's charge goes from +1 to 0. (+1/0) is shallow: no deeper state of its electron was found, and a hydrogen-like model with a calculated band mass of 0.24 free-electron masses binds it by roughly 0.013 eV. No negative state was found to be stable in the gap.", "Counting from the valence-band top, the study from r²SCAN's energies, in the same gap, has (+1/0) shallow, about 0.013 eV from the conduction-band bottom by a hydrogen-like model.", "At a charge of +1, it has 4 N at 1.99 Å, where Mg had 4 N at 2.16 to 2.22 Å.", "In HSE06 some of the charge is in a band at a charge of 0, so that state is left out.", "At a charge of −1 the extra electrons spread widely from each of the search's usual starting structures that settled in PBEsol, whose conduction band lies too low. So four distorted starting structures were relaxed again at a k-point where that band lies 0.12 eV higher. None gave a settled structure with those electrons localised in the gap. A DX centre isn't ruled out.", "These further numbers aren't settled. A state at a charge of 0 isn't counted, since some of the charge is in a band. If it is counted, then by HSE06's own states, at +1 and 0, (+1/0) lies 0.34 eV inside the conduction band. The energy of so spread an electron depends on the cell. At its one k-point, the perfect crystal's lowest empty level lies 0.70 eV above the conduction-band bottom, and the electron gains up to 0.15 eV by exchange with itself.", "A shallow level's depth isn't the hybrid's own, since the model takes its mass and permittivity from the study in r²SCAN. HSE06 often makes so wide a gap too narrow, by a few tenths of an eV or, in the widest, by over 2 eV, so levels may lie further from one edge or both than is given, and one just inside the true gap may be missed."]}, "run_times": {"this_property": ["Our DFT code, r²SCAN single point (5 atoms, 196 k-points): 7 s on 4 vCPUs (Intel Xeon).", "Our DFT code, HSE06 single point with band energies (5 atoms, 196 k-points, bands at 3 k-points): 18 s on 16 vCPUs (AMD EPYC).", "Our DFT code, r²SCAN single point with band energies (5 atoms, 288 k-points, bands at 4 k-points): 7 s on 4 vCPUs (Intel Xeon).", "Our DFT code, r²SCAN DFPT Γ-point phonons, permittivity and Born charges with their ground state (5 atoms, 243 k-points, further k-points of its own for the field's response): 26 s on 4 vCPUs (AMD EPYC).", "pydefect, finite-size charge corrections, 8 runs: 2 s each on 4 vCPUs (AMD EPYC), summing to 16 s.", "Its runs, timed or not, include those on the perfect crystal, and the semilocal search for the defect's structures."]}}